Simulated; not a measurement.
{"series": "decomposition of an adsorbed fragment, as the site changes (reaction: BCl* → B* + Cl*; crystal: Si₀.₅Ge₀.₅; face: (001)-2×1; cover of the other sites: none; strain: that of growth on Si)", "what_changes": "the site", "about": "These values are gathered from the members' own records, and the series may have further members that aren't given here. A pair of members is compared in the methods that have both. The methods disagree on it if two put it in opposite orders, each by more than any stated margin, and it's otherwise too close to tell if one is within that margin. Signs are counted likewise. A percentage is null where the mean size is within the margin. Agreement between methods doesn't show that they're right.", "quantities": [{"quantity": "the barrier from the lowest earlier minimum on the surface to the saddle, in eV", "methods_and_checks": ["Plane-wave PAW DFT on slabs in the DFT code, with no zero-point terms. A learned potential proposed the structures, r²SCAN+rVV10 converged them, and any other method is a single point on those. This sort of step missed our check against measurements. Against a barrier that we estimated from the measured lifetime of SiH₃ on Si(001) and an assumed prefactor, with zero-point terms added and the lowest of our mechanisms, r²SCAN+rVV10 was 0.34 eV too low (36% of its size). On the same structures the error was 0.34 eV (37%) in HSE06-D3(BJ), 0.53 eV (56%) in rev-vdW-DF2, 0.40 eV (43%) in RPBE. RPBE has no dispersion term, so can put a state that dispersion binds, as it does a large adsorbed molecule, far too high. The methods' agreement is therefore also counted without it."], "members": [{"member": "bridging neighbouring atoms of two dimers in one row (Si and Si)", "note": "Its own record lists a doubt.", "r²SCAN+rVV10": 1.39, "HSE06-D3(BJ)": 1.51, "rev-vdW-DF2": 1.32, "RPBE": 1.29}, {"member": "bridging the two atoms of one dimer (Si and Si)", "note": "Its own record lists a doubt. ", "r²SCAN+rVV10": 1.07, "HSE06-D3(BJ)": 1.15, "rev-vdW-DF2": 0.94, "RPBE": 1.09}], "agreement": {"margin": 0.03, "all methods but RPBE": {"on_each_member's_sign": {"agree": 2, "disagree": 0}, "on_each_pair's_order": {"agree": 1, "disagree": 0}}, "all methods": {"on_each_member's_sign": {"agree": 2, "disagree": 0}, "on_each_pair's_order": {"agree": 1, "disagree": 0}}, "HSE06-D3(BJ) against r²SCAN+rVV10": {"on_each_member's_sign": {"agree": 2, "disagree": 0}, "on_each_pair's_order": {"agree": 1, "disagree": 0}, "mean_difference": 0.1, "mean_absolute_difference_as_percent_of_the_mean_size": 8.1, "mean_absolute_difference_in_changes_between_members_as_percent_of_their_mean_size": 12.5}, "rev-vdW-DF2 against r²SCAN+rVV10": {"on_each_member's_sign": {"agree": 2, "disagree": 0}, "on_each_pair's_order": {"agree": 1, "disagree": 0}, "mean_difference": -0.1, "mean_absolute_difference_as_percent_of_the_mean_size": 8.1, "mean_absolute_difference_in_changes_between_members_as_percent_of_their_mean_size": 18.8}, "RPBE against r²SCAN+rVV10": {"on_each_member's_sign": {"agree": 2, "disagree": 0}, "on_each_pair's_order": {"agree": 1, "disagree": 0}, "mean_difference": -0.04, "mean_absolute_difference_as_percent_of_the_mean_size": 4.9, "mean_absolute_difference_in_changes_between_members_as_percent_of_their_mean_size": 37.5}}}, {"quantity": "the largest rise on the whole way from the reactants to the products, any desorption included, in eV", "methods_and_checks": ["Plane-wave PAW DFT on slabs in the DFT code, with no zero-point terms. A learned potential proposed the structures, r²SCAN+rVV10 converged them, and any other method is a single point on those. This sort of step missed our check against measurements. Against a barrier that we estimated from the measured lifetime of SiH₃ on Si(001) and an assumed prefactor, with zero-point terms added and the lowest of our mechanisms, r²SCAN+rVV10 was 0.34 eV too low (36% of its size). On the same structures the error was 0.34 eV (37%) in HSE06-D3(BJ), 0.53 eV (56%) in rev-vdW-DF2, 0.40 eV (43%) in RPBE. RPBE has no dispersion term, so can put a state that dispersion binds, as it does a large adsorbed molecule, far too high. The methods' agreement is therefore also counted without it."], "members": [{"member": "bridging neighbouring atoms of two dimers in one row (Si and Si)", "note": "Its own record lists a doubt.", "r²SCAN+rVV10": 1.39, "HSE06-D3(BJ)": 1.51, "rev-vdW-DF2": 1.32, "RPBE": 1.29}, {"member": "bridging the two atoms of one dimer (Si and Si)", "note": "Its own record lists a doubt. ", "r²SCAN+rVV10": 1.07, "HSE06-D3(BJ)": 1.15, "rev-vdW-DF2": 0.94, "RPBE": 1.09}], "agreement": {"margin": 0.03, "all methods but RPBE": {"on_each_member's_sign": {"agree": 2, "disagree": 0}, "on_each_pair's_order": {"agree": 1, "disagree": 0}}, "all methods": {"on_each_member's_sign": {"agree": 2, "disagree": 0}, "on_each_pair's_order": {"agree": 1, "disagree": 0}}, "HSE06-D3(BJ) against r²SCAN+rVV10": {"on_each_member's_sign": {"agree": 2, "disagree": 0}, "on_each_pair's_order": {"agree": 1, "disagree": 0}, "mean_difference": 0.1, "mean_absolute_difference_as_percent_of_the_mean_size": 8.1, "mean_absolute_difference_in_changes_between_members_as_percent_of_their_mean_size": 12.5}, "rev-vdW-DF2 against r²SCAN+rVV10": {"on_each_member's_sign": {"agree": 2, "disagree": 0}, "on_each_pair's_order": {"agree": 1, "disagree": 0}, "mean_difference": -0.1, "mean_absolute_difference_as_percent_of_the_mean_size": 8.1, "mean_absolute_difference_in_changes_between_members_as_percent_of_their_mean_size": 18.8}, "RPBE against r²SCAN+rVV10": {"on_each_member's_sign": {"agree": 2, "disagree": 0}, "on_each_pair's_order": {"agree": 1, "disagree": 0}, "mean_difference": -0.04, "mean_absolute_difference_as_percent_of_the_mean_size": 4.9, "mean_absolute_difference_in_changes_between_members_as_percent_of_their_mean_size": 37.5}}}, {"quantity": "the reaction energy, in eV", "methods_and_checks": ["Plane-wave PAW DFT on slabs in the DFT code, with no zero-point terms. A learned potential proposed the structures, r²SCAN+rVV10 converged them, and any other method is a single point on those. This sort of step missed our check against measurements. Against a barrier that we estimated from the measured lifetime of SiH₃ on Si(001) and an assumed prefactor, with zero-point terms added and the lowest of our mechanisms, r²SCAN+rVV10 was 0.34 eV too low (36% of its size). On the same structures the error was 0.34 eV (37%) in HSE06-D3(BJ), 0.53 eV (56%) in rev-vdW-DF2, 0.40 eV (43%) in RPBE. RPBE has no dispersion term, so can put a state that dispersion binds, as it does a large adsorbed molecule, far too high. The methods' agreement is therefore also counted without it."], "members": [{"member": "bridging neighbouring atoms of two dimers in one row (Si and Si)", "note": "Its own record lists a doubt.", "r²SCAN+rVV10": 0.21, "HSE06-D3(BJ)": 0.46, "rev-vdW-DF2": 0.48, "RPBE": 0.36}, {"member": "bridging the two atoms of one dimer (Si and Si)", "note": "Its own record lists a doubt.", "r²SCAN+rVV10": 0.45, "HSE06-D3(BJ)": 0.47, "rev-vdW-DF2": 0.39, "RPBE": 0.48}], "agreement": {"margin": 0.03, "all methods but RPBE": {"on_each_member's_sign": {"agree": 2, "disagree": 0}, "on_each_pair's_order": {"agree": 0, "disagree": 1}}, "all methods": {"on_each_member's_sign": {"agree": 2, "disagree": 0}, "on_each_pair's_order": {"agree": 0, "disagree": 1}}, "HSE06-D3(BJ) against r²SCAN+rVV10": {"on_each_member's_sign": {"agree": 2, "disagree": 0}, "on_each_pair's_order": {"agree": 0, "disagree": 0, "too_close_to_tell": 1}, "mean_difference": 0.135, "mean_absolute_difference_as_percent_of_the_mean_size": 40.9, "mean_absolute_difference_in_changes_between_members_as_percent_of_their_mean_size": 95.8}, "rev-vdW-DF2 against r²SCAN+rVV10": {"on_each_member's_sign": {"agree": 2, "disagree": 0}, "on_each_pair's_order": {"agree": 0, "disagree": 1}, "mean_difference": 0.105, "mean_absolute_difference_as_percent_of_the_mean_size": 50.0, "mean_absolute_difference_in_changes_between_members_as_percent_of_their_mean_size": 137.5}, "RPBE against r²SCAN+rVV10": {"on_each_member's_sign": {"agree": 2, "disagree": 0}, "on_each_pair's_order": {"agree": 1, "disagree": 0}, "mean_difference": 0.09, "mean_absolute_difference_as_percent_of_the_mean_size": 27.3, "mean_absolute_difference_in_changes_between_members_as_percent_of_their_mean_size": 50.0}}}]}